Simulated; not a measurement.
{"formula": "V2WO8", "space_group": "Cm", "property": "elastic stiffness", "method": {"name": "r²SCAN, from the stresses under strains of about 1% with the atoms relaxed, at 0 K", "program": "dft", "known_error": "In our tests of r²SCAN on semiconductors and insulators without moments, the bulk modulus was typically 6% from the measured one (167 crystals), and the shear modulus 4%, mostly too high (57)."}, "notes": ["The constants are the independent ones, in Voigt's notation, with x along a and y in the plane of a and b.", "The first three moduli are a polycrystal's, as Hill's means of Reuss's and Voigt's bounds, and they give the sound speeds and the Debye temperature. The hydrostatic bulk modulus is a single crystal's, in the limit of zero pressure. The minimum conductivity is Cahill's estimate of what vibrations alone would carry in the same solid fully disordered, at high temperature, and isn't the crystal's.", "An elastically stable crystal can still have unstable vibrations.", "The values leave out spin–orbit coupling.", "The remaining notes are on the crystal's structure and ground state.", "The gap in r²SCAN is typically 20 to 30% too narrow, by our tests."], "caution": "Some of these results are doubtful; see the notes after them.", "values": {"bulk_modulus_GPa": 95.4, "shear_modulus_GPa": 49.3, "young_modulus_GPa": 126, "poisson_ratio": 0.28, "elastically_stable": true, "elastic_constants_GPa": {"C11": 297, "C12": 120, "C13": 65.9, "C22": 291, "C23": 60.8, "C33": 63.7, "C44": 37.2, "C55": 50.4, "C66": 58.1, "C15": 7.8, "C25": -4.0, "C35": -2.2, "C46": 0.1}, "density_g_per_cm3": 4.81, "hydrostatic_bulk_modulus_GPa": 63.5, "bulk_modulus_bounds_GPa": [63.5, 127], "shear_modulus_bounds_GPa": [42.5, 56.1], "universal_anisotropy_index": 2.6, "bulk_over_shear_modulus": 1.94, "young_moduli_along_x_y_z_GPa": [212, 218, 44.1], "linear_compressibilities_along_x_y_z_per_TPa": [-0.25, 0.26, 15.7], "longitudinal_sound_speed_km_per_s": 5.79, "transverse_sound_speed_km_per_s": 3.2, "mean_sound_speed_km_per_s": 3.57, "debye_temperature_K": 452, "minimum_lattice_thermal_conductivity_W_per_m_K": 1.2}, "structure": {"cell": {"a": 18.967, "b": 3.665, "c": 4.107, "beta": 90.12}, "sites": [["V", "2a", 0, 0, 0], ["V", "2a", 0.3792, 0, 0.2066], ["W", "2a", 0.1899, 0, 0.0252], ["O", "2a", 0.0007, 0, 0.6158], ["O", "2a", 0.0908, 0, 0.0978], ["O", "2a", 0.1898, 0, 0.6052], ["O", "2a", 0.2884, 0, 0.1023], ["O", "2a", 0.3777, 0, 0.5907], ["O", "2a", 0.4806, 0, 0.0955], ["O", "2a", 0.6894, 0, 0.1147], ["O", "2a", 0.8981, 0, 0.112]], "relaxed_in": "r²SCAN", "starting_structure": "a calculated one from the Alexandria database"}, "ground_state": {"method": "r²SCAN", "program": "dft", "energy_above_hull_meV_per_atom": 23, "magnetic_order": "none"}, "notes_on_the_results": {"notes": ["The crystal is so anisotropic that its polycrystal's bulk modulus, and what follows from that, is only a rough guide."]}, "run_times": {"this_property": ["r²SCAN relaxation in a fixed cell for the elastic constants, 7 runs (11 atoms, 160 k-points): from 22 s (6 steps) to 2.7 min (7 steps) on 4 vCPUs, summing to 7.4 min.", "r²SCAN relaxation in a fixed cell for the elastic constants, 2 runs (11 atoms, 160 k-points): 13 s (8 steps) and 16 s (6 steps) on 16 vCPUs.", "Together these used 37 vCPU-minutes."]}}